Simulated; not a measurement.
{"series": "Exchange of OtBu in M(OtBu)3 with NH3, in the gas", "what_changes": "the central atom, M", "about": "These values are gathered from the members' own records, and the series may have further members that aren't given here. A pair of members is compared in the methods that have both. The methods disagree on it if two put it in opposite orders, each by more than any stated margin, and it's otherwise too close to tell if one is within that margin. Signs are counted likewise. A percentage is null where the mean size is within the margin. Agreement between methods doesn't show that they're right.", "quantities": [{"quantity": "the reaction's enthalpy at 298 K, in kJ/mol", "methods_and_checks": ["Single points, in Gaussian bases, on PBE0-D3(BJ) structures, with shared vibrational and spin–orbit terms. CCSD(T) is in a triple-zeta basis, with MP2's correction to quadruple zeta. A member may never have been made. The check that follows covers only the members that are marked as within it. On 30 measured exchange enthalpies (nearly all the mean, per ligand, of replacing all of a centre's halides, methyls or hydrides with HF or water), ωB97M-V is off by a mean of 5 kJ/mol (11%), and passes the marks that were set beforehand."], "members": [{"member": "Sc(OtBu)3", "ωB97M-V": 74.3, "PBE0-D3(BJ)": 74.8, "r²SCAN-D4": 76.9, "ωB97M(2)": 79.6, "CCSD(T)": 81.2}, {"member": "Y(OtBu)3", "ωB97M-V": 80.8, "PBE0-D3(BJ)": 80.0, "r²SCAN-D4": 81.8, "ωB97M(2)": 84.2, "CCSD(T)": 84.3}, {"member": "La(OtBu)3", "ωB97M-V": 89.7, "PBE0-D3(BJ)": 90.0, "r²SCAN-D4": 92.6, "ωB97M(2)": 92.8, "CCSD(T)": 91.8}, {"member": "B(OtBu)3", "ωB97M-V": 41.2, "PBE0-D3(BJ)": 34.9, "r²SCAN-D4": 39.6, "ωB97M(2)": 40.5, "CCSD(T)": 42.8}, {"member": "Al(OtBu)3", "ωB97M-V": 50.9, "PBE0-D3(BJ)": 48.1, "r²SCAN-D4": 51.3, "ωB97M(2)": 51.1, "CCSD(T)": 51.8}, {"member": "Ga(OtBu)3", "ωB97M-V": 26.8, "PBE0-D3(BJ)": 24.1, "r²SCAN-D4": 29.4, "ωB97M(2)": 29.9, "CCSD(T)": 28.9}, {"member": "In(OtBu)3", "ωB97M-V": 26.8, "PBE0-D3(BJ)": 24.5, "r²SCAN-D4": 31.9, "ωB97M(2)": 30.5, "CCSD(T)": 29.3}, {"member": "P(OtBu)3", "ωB97M-V": 35.8, "PBE0-D3(BJ)": 29.4, "r²SCAN-D4": 33.2, "ωB97M(2)": 35.4, "CCSD(T)": 36.5}, {"member": "As(OtBu)3", "ωB97M-V": 28.2, "PBE0-D3(BJ)": 22.8, "r²SCAN-D4": 26.6, "ωB97M(2)": 28.9, "CCSD(T)": 28.1}, {"member": "Sb(OtBu)3", "ωB97M-V": 37.4, "PBE0-D3(BJ)": 33.4, "r²SCAN-D4": 37.6, "ωB97M(2)": 39.1, "CCSD(T)": 38.6}, {"member": "Bi(OtBu)3", "ωB97M-V": 36.3, "PBE0-D3(BJ)": 32.4, "r²SCAN-D4": 37.0, "ωB97M(2)": 39.3}], "agreement": {"margin": 4.0, "all methods": {"on_each_member's_sign": {"agree": 11, "disagree": 0}, "on_each_pair's_order": {"agree": 44, "disagree": 0, "too_close_to_tell": 11}}, "PBE0-D3(BJ) against ωB97M-V": {"on_each_member's_sign": {"agree": 11, "disagree": 0}, "on_each_pair's_order": {"agree": 47, "disagree": 0, "too_close_to_tell": 8}, "mean_difference": -3.07, "mean_absolute_difference_as_percent_of_the_mean_size": 6.7, "mean_absolute_difference_in_changes_between_members_as_percent_of_their_mean_size": 11.3}, "r²SCAN-D4 against ωB97M-V": {"on_each_member's_sign": {"agree": 11, "disagree": 0}, "on_each_pair's_order": {"agree": 45, "disagree": 0, "too_close_to_tell": 10}, "mean_difference": 0.882, "mean_absolute_difference_as_percent_of_the_mean_size": 4.0, "mean_absolute_difference_in_changes_between_members_as_percent_of_their_mean_size": 10.6}, "ωB97M(2) against ωB97M-V": {"on_each_member's_sign": {"agree": 11, "disagree": 0}, "on_each_pair's_order": {"agree": 47, "disagree": 0, "too_close_to_tell": 8}, "mean_difference": 2.1, "mean_absolute_difference_as_percent_of_the_mean_size": 4.8, "mean_absolute_difference_in_changes_between_members_as_percent_of_their_mean_size": 8.8}, "CCSD(T) against ωB97M-V": {"on_each_member's_sign": {"agree": 10, "disagree": 0}, "on_each_pair's_order": {"agree": 39, "disagree": 0, "too_close_to_tell": 6}, "mean_difference": 2.14, "mean_absolute_difference_as_percent_of_the_mean_size": 4.4, "mean_absolute_difference_in_changes_between_members_as_percent_of_their_mean_size": 7.7}}}, {"quantity": "the saddle point's enthalpy over the separate reactants at 298 K, in kJ/mol", "methods_and_checks": ["Single points, in Gaussian bases, on PBE0-D3(BJ) structures, with shared vibrational and spin–orbit terms. CCSD(T) is in a triple-zeta basis, with MP2's correction to quadruple zeta. A member may never have been made. The check that follows covers only the members that are marked as within it. A check on 9 measured activation energies (of β-hydride elimination from alkyls of B, Al and Ga, and of the decay of SiH4, Si2H6 and GeH4) missed its marks, as only 5 gave a saddle in PBE0. With ωB97M-V added for such saddles, 9 of the same cases give one, and ωB97M-V is off by a mean of 10 kJ/mol (6.3%), and most on Si2H6, whose saddle lies under its products. Its changes between like molecules are 83% off, and too few are clear for a verdict. Any complex of the two reactants isn't calculated here. Where a Lewis acid meets a base such as NH3 or H2O, the barrier from their complex can be higher by 100 kJ/mol or more."], "members": [{"member": "Sc(OtBu)3", "note": "The saddle lies below the separate reactants, which first bind to each other. In enthalpy the saddle lies below the separate products, so parting those takes more than this barrier.", "ωB97M-V": -31.6, "PBE0-D3(BJ)": -37.4, "r²SCAN-D4": -35.4, "ωB97M(2)": -29.9}, {"member": "Y(OtBu)3", "note": "The saddle lies below the separate reactants, which first bind to each other. In enthalpy the saddle lies below the separate products, so parting those takes more than this barrier.", "ωB97M-V": -31.9, "PBE0-D3(BJ)": -38.0, "r²SCAN-D4": -37.8, "ωB97M(2)": -29.6}, {"member": "La(OtBu)3", "note": "The saddle lies below the separate reactants, which first bind to each other. In enthalpy the saddle lies below the separate products, so parting those takes more than this barrier.", "ωB97M-V": -8.0, "PBE0-D3(BJ)": -10.6, "r²SCAN-D4": -6.4, "ωB97M(2)": -6.6}, {"member": "B(OtBu)3", "ωB97M-V": 112.2, "PBE0-D3(BJ)": 104.0, "r²SCAN-D4": 105.1, "ωB97M(2)": 116.4, "CCSD(T)": 116.3}, {"member": "Al(OtBu)3", "note": "The saddle lies below the separate reactants, which first bind to each other. In enthalpy the saddle lies below the separate products, so parting those takes more than this barrier.", "ωB97M-V": -34.5, "PBE0-D3(BJ)": -44.4, "r²SCAN-D4": -44.9, "ωB97M(2)": -30.3, "CCSD(T)": -31.8}, {"member": "Ga(OtBu)3", "note": "The saddle lies below the separate reactants, which first bind to each other. In enthalpy the saddle lies below the separate products, so parting those takes more than this barrier.", "ωB97M-V": -23.2, "PBE0-D3(BJ)": -30.4, "r²SCAN-D4": -31.0, "ωB97M(2)": -18.3}, {"member": "In(OtBu)3", "note": "The saddle lies below the separate reactants, which first bind to each other. In enthalpy the saddle lies below the separate products, so parting those takes more than this barrier.", "ωB97M-V": -38.7, "PBE0-D3(BJ)": -43.9, "r²SCAN-D4": -43.5, "ωB97M(2)": -33.9}, {"member": "P(OtBu)3", "ωB97M-V": 153.1, "PBE0-D3(BJ)": 143.9, "r²SCAN-D4": 140.9, "ωB97M(2)": 153.8, "CCSD(T)": 156.7}, {"member": "As(OtBu)3", "ωB97M-V": 152.8, "PBE0-D3(BJ)": 139.9, "r²SCAN-D4": 135.6, "ωB97M(2)": 157.2}, {"member": "Sb(OtBu)3", "ωB97M-V": 55.8, "PBE0-D3(BJ)": 42.7, "r²SCAN-D4": 41.2, "ωB97M(2)": 58.6}, {"member": "Bi(OtBu)3", "ωB97M-V": 63.6, "PBE0-D3(BJ)": 53.5, "r²SCAN-D4": 51.0, "ωB97M(2)": 67.8}], "agreement": {"margin": 4.0, "all methods": {"on_each_member's_sign": {"agree": 11, "disagree": 0}, "on_each_pair's_order": {"agree": 49, "disagree": 0, "too_close_to_tell": 6}}, "PBE0-D3(BJ) against ωB97M-V": {"on_each_member's_sign": {"agree": 11, "disagree": 0}, "on_each_pair's_order": {"agree": 50, "disagree": 0, "too_close_to_tell": 5}, "mean_difference": -8.21, "mean_absolute_difference_as_percent_of_the_mean_size": 12.8, "mean_absolute_difference_in_changes_between_members_as_percent_of_their_mean_size": 4.4}, "r²SCAN-D4 against ωB97M-V": {"on_each_member's_sign": {"agree": 11, "disagree": 0}, "on_each_pair's_order": {"agree": 50, "disagree": 0, "too_close_to_tell": 5}, "mean_difference": -8.62, "mean_absolute_difference_as_percent_of_the_mean_size": 13.9, "mean_absolute_difference_in_changes_between_members_as_percent_of_their_mean_size": 7.3}, "ωB97M(2) against ωB97M-V": {"on_each_member's_sign": {"agree": 11, "disagree": 0}, "on_each_pair's_order": {"agree": 49, "disagree": 0, "too_close_to_tell": 6}, "mean_difference": 3.24, "mean_absolute_difference_as_percent_of_the_mean_size": 5.0, "mean_absolute_difference_in_changes_between_members_as_percent_of_their_mean_size": 2.0}, "CCSD(T) against ωB97M-V": {"on_each_member's_sign": {"agree": 3, "disagree": 0}, "on_each_pair's_order": {"agree": 3, "disagree": 0}, "mean_difference": 3.47, "mean_absolute_difference_as_percent_of_the_mean_size": 3.5, "mean_absolute_difference_in_changes_between_members_as_percent_of_their_mean_size": 0.7}}}]}